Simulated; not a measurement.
{"material": "amorphous Ta₈₀Bi₂₀ oxide", "nominal_atomic_percent": {"Bi": 6.06, "O": 69.7, "Ta": 24.24}, "how_its_cells_were_made": "The learned potential PET-MAD-S 1.6 cooled 6 melts of about 99 atoms (starting temperature 4000 to 4400 K) at 87 to 96 K/ps, with its pressure corrected to DFT's, to 45% of their starting temperature, and then to 300 K in a few ps. VASP, in r²SCAN+rVV10 without spin, then relaxed each glass's atoms and volume at 0 K. Springs kept the hot anions from pairing. So fast a quench leaves more disorder than a real glass has, and the composition may really crystallise or unmix.", "cell": "Number 3 of 6. One cell's values scatter about the glass's.", "atoms_in_the_cell": {"Bi": 6, "O": 69, "Ta": 24}, "structure": {"method": "A learned potential's quench, last relaxed in r²SCAN+rVV10 by our DFT code.", "cubic_cell_side_angstrom": 11.192, "positions_angstrom": {"Bi": [[3.15, 1.83, 1.15], [0.65, 5.33, 7.49], [0.2, 3.86, 0.17], [4.29, 8.19, 9.7], [6.03, 9.44, 1.82], [2.46, 0.89, 4.62]], "O": [[8.37, 5.83, 2.79], [0.55, 1.59, 4.47], [4.52, 3.72, 8.08], [1.44, 8.21, 2.6], [4.37, 1.65, 10.05], [9.28, 1.83, 1.32], [2.51, 10.84, 2.87], [7.61, 9.97, 5.07], [8.16, 8.04, 0.86], [3.2, 7.73, 4.78], [10.77, 6.43, 3.54], [9.3, 5.36, 8.09], [1.67, 5.0, 1.06], [2.25, 11.13, 0.32], [9.98, 8.16, 9.95], [5.14, 6.18, 10.88], [2.79, 9.8, 9.26], [6.75, 8.2, 6.84], [9.31, 8.72, 3.29], [1.86, 2.73, 10.57], [5.29, 10.62, 8.66], [0.97, 9.17, 11.17], [1.67, 3.47, 7.9], [10.2, 3.59, 3.14], [6.33, 9.53, 10.86], [8.07, 3.87, 4.74], [2.17, 0.83, 8.73], [5.23, 0.26, 0.99], [8.29, 6.3, 5.4], [7.26, 1.26, 10.21], [1.91, 10.2, 6.56], [10.73, 6.87, 0.86], [10.39, 11.01, 2.82], [7.79, 9.87, 8.58], [3.77, 1.49, 7.1], [2.12, 5.22, 4.0], [10.86, 4.63, 5.66], [3.99, 8.92, 1.24], [6.77, 2.95, 7.24], [4.96, 10.57, 6.23], [0.72, 7.64, 5.66], [6.88, 4.02, 9.84], [3.84, 8.65, 7.42], [9.28, 2.88, 9.72], [0.91, 7.7, 8.45], [10.49, 10.09, 5.7], [6.85, 5.33, 7.75], [8.96, 1.14, 4.38], [0.38, 5.49, 9.88], [4.7, 6.53, 8.29], [5.48, 6.25, 5.52], [4.09, 3.91, 5.32], [3.65, 4.37, 10.1], [6.07, 1.94, 5.06], [7.56, 7.33, 9.23], [7.65, 0.58, 6.8], [5.71, 4.66, 3.4], [0.04, 10.14, 8.52], [6.27, 7.54, 3.15], [4.07, 3.89, 1.47], [3.73, 6.17, 2.35], [9.19, 2.81, 7.01], [2.64, 5.89, 6.71], [2.54, 7.09, 10.73], [0.89, 2.06, 1.74], [3.17, 2.51, 3.37], [11.01, 0.93, 10.41], [9.65, 7.97, 7.22], [8.93, 10.54, 11.02]], "Ta": [[8.24, 8.91, 10.14], [5.02, 2.75, 6.39], [7.99, 6.86, 7.4], [4.0, 7.04, 6.41], [0.47, 7.34, 10.33], [2.95, 2.74, 8.97], [6.73, 6.08, 4.09], [6.71, 10.17, 6.89], [3.4, 5.58, 0.6], [9.7, 4.95, 4.33], [5.4, 5.04, 9.32], [3.81, 4.38, 3.38], [7.96, 2.18, 5.68], [1.56, 7.01, 4.08], [0.09, 8.88, 7.05], [9.38, 7.28, 2.09], [9.31, 10.34, 4.33], [5.69, 0.34, 10.35], [9.15, 1.22, 10.82], [10.69, 1.71, 2.9], [8.26, 3.82, 8.38], [2.28, 9.57, 1.52], [1.13, 10.87, 9.89], [3.41, 10.63, 7.56]]}}, "density": {"method": "The volume that VASP's r²SCAN+rVV10 gave after the learned potential's quench.", "known_error": "It was 4% from the measured density (root mean square) in 45 oxide glasses and dense films.", "g_per_cm3": 7.94}, "thermal_conductivity": {"method": "Calculated by the harmonic theory of Allen and Feldman, in r²SCAN+rVV10 without spin, by our plane-wave PAW DFT code. That relaxed the cell's atoms again at its volume, to 0.003 eV/Å, and found its force constants by perturbation theory, at 500 eV and Γ. They were interpolated to 4×4×4 wavevectors, with the long-ranged forces of the Born charges. A mode's diffusivity sums its couplings to the others by the heat flux, and we gave that sum's delta function a Gaussian's standard deviation of 1 meV, which is four spacings of the lower half of the modes. The modes have Bose–Einstein statistics, and the structure is frozen at every temperature. Anharmonicity, the long free paths of sound waves, any electrons' heat and a film's interfaces are left out.", "known_error": "It usually reads low, and it failed its check on films. For about 55 bulk oxide glasses at room temperature, it gave a median 0.8 of the measured value, and 0.65 to 1.1 for eight in ten. About a quarter of those were measured as diffusivities, which we multiplied by our own heat capacities. For 19 oxide and nitride films the median was 0.8 too, but that range was 0.5 to 1.6, and it predicted the changes between one laboratory's films no better than assuming none. In–Zn and In–Ga–Zn oxides read 0.45 to 0.75, and no oxide of Hf or Zr could be checked. Other temperatures are nearly unchecked, and the cold values can be much lower still, as Si₃N₄'s was at 100 K.", "at_300_k_w_per_m_k": 0.661, "along_x_y_and_z_at_300_k_w_per_m_k": [0.622, 0.709, 0.651], "by_temperature_w_per_m_k": {"100 K": 0.343, "150 K": 0.462, "200 K": 0.549, "250 K": 0.613, "300 K": 0.661, "400 K": 0.723, "500 K": 0.759, "600 K": 0.781}}, "dielectric_response": {"method": "Perturbation theory in r²SCAN+rVV10 by our DFT code, on a shifted 2×2×2 mesh, with the ions' part from the harmonic modes at Γ. One soft mode can dominate that part in a cell.", "known_error": "These weren't themselves checked against measurements. In 356 oxide cells both constants were a median 2% above those of a method in VASP, whose static constant erred by about 25% against measured oxides. That one was 1.6 to 1.8 times too high for five of nine films with much La or Zr, and only 0.4 to 0.6 of the four highest measured constants, those of Nb₂O₅, SrTa₂O₆, LaLuO₃ and a bismuth borate.", "electronic_dielectric_constant": 4.56, "static_dielectric_constant": 25.6, "mean_born_charges_e": {"Bi": 4.52, "O": -2.59, "Ta": 6.32}}, "run_times": ["r²SCAN+rVV10 relaxation, perturbation theory with a field and Allen–Feldman sums in our DFT code (99 atoms): 538 s on 16 vCPUs (AMD EPYC)."]}